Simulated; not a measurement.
{"property": "the formation energy and dipole of a step, from a vicinal face", "crystal": "bcc Mo", "terrace": "(100)", "step": "the step along [010]", "vicinal_face": "(301)", "PBEsol_sizes_ang": {"terraces' width": 4.69, "step's period": 3.13, "step's height": 1.56}, "series": ["The step along [010] on Mo(100), by the terraces' width", "The step along [010] between (100) terraces, on the (301) faces of bcc crystals, by the crystal"], "method": "Plane-wave PAW DFT in VASP 6.6.1, in r²SCAN+rVV10, PBEsol, RPBE and LDA, with the dataset Mo_pv (made for PBE), a cutoff of 400 eV and 0.3 eV of first-order Methfessel–Paxton smearing, from which the energies are extrapolated to none. In rVV10, b is 11.95. PBEsol relaxed the atoms, keeping their symmetry, until no force passed 0.006 eV/Å, with rough real-space projectors and 45 k-points in the whole zone. Each method's energy is a single point on that structure, stretched to the method's own bulk lattice, on 253 k-points in PBEsol and as dense a mesh in the others. Each slab's energy includes a small correction for the truncation of its Ewald sum. The runs have no spin. There is no spin–orbit, zero-point or thermal term. No reconstruction was tried, though some real faces and edges have one.", "definitions": "A vicinal face is a regular staircase of terraces and steps, each one layer high. The step's energy is the face's energy less that of its terraces, for each period or length of step, so it includes the steps' interaction at this spacing. The terraces' part is read from a straight line through the energies of relaxed flat slabs of 5 to 17 layers, whose single points have 1250 k-points, at as many Mo atoms for the area projected on the terrace. That fit, and the mean that gives the terrace's work function, weight the thicker slabs more. The dipole is the fall in the work function from the flat terrace's, times the face's area for each period of step and the vacuum's permittivity, and is positive with its positive end outward. Each slab was cut from the bulk crystal with a centre of inversion, so that its two faces are alike, and no atom is held. Lengths are in Å, and atoms are listed from the outermost in. Neighbours are those within 3.25 Å as cut. An atom's move and the mean change in its distances to them are from the slab as cut. Its d centre is the mean energy of its filled d states, relative to the Fermi level.", "known_errors": "This method missed our check against 13 measured step energies, some of which are free energies at high temperature. r²SCAN+rVV10's median error was 17% (PBEsol 11%, LDA 14%, RPBE 41%), within our mark of 20%, but only 61% of clearly different pairs came in the right order, where we asked for 80%. Its eight values on Cu, Ag, Pt and Pb were all within 20%, and two on TiN(100) within 31%. On Nb(110) it was five times the measured value, whose surface probably held oxygen. Its dipoles were 28% under the measured one on Cu(111), and 76% under on Pt(111). In PBEsol tests, steps' energies on Cu(111), Cu(100), Ru(0001), Mo(110) and Ir(111) stayed within ±1.5% in slabs 16 to 24 Å thick. Al's were up to 17% higher at 18 Å than at 24 Å with a denser k-mesh and wider smearing, and their dipoles were up to 3.5 times as large, or of the other sign. From 24 to 36 Å, four of Al's then stayed within ±3%, though their dipoles still moved by 10 to 28%. One on Ir(110) varied by ±9% from 18 to 30 Å, one on Pb(100) by ±10% from 18 to 24 Å, and one on Pb(111) by ±13% from 18 to 36 Å. On wide terraces of Cu and Ag, a k-mesh 1.7 times as dense each way moved them by 1 to 3%. Relaxing in each method moved those on Cu, Ru, Mo and TiN(100) by at most 0.5%. None of 13 steps found a lower structure when shaken in a cell twice as long.", "step_energy_meV_per_period": {"r²SCAN+rVV10": 60, "PBEsol": 77, "RPBE": 56, "LDA": 81}, "step_energy_meV_per_ang": {"r²SCAN+rVV10": 19.2, "PBEsol": 24.5, "RPBE": 17.5, "LDA": 26.1}, "agreement": "The methods agree on its sign, and their range is 37% of their mean.", "changes_in_PBEsol's_energy_per_period_in_numerical_checks": {"a slab about 13 Å thick in place of 18": "+17 meV (22%)", "a k-mesh about 1.25 times as coarse each way": "+0 meV (0%)", "the two flat slabs of the nearest thicknesses in place of the line through all": "+8 meV (10%)"}, "trial_with_spin": "In r²SCAN+rVV10, on the relaxation's k-mesh and begun with 1 μB on each transition-metal atom, the thinner slab kept no moment over 0.05 μB.", "vicinal_face's_surface_energy_J_per_m2": {"r²SCAN+rVV10": 3.716, "PBEsol": 3.487, "RPBE": 2.94, "LDA": 3.594}, "vicinal_face's_work_function_eV": {"r²SCAN+rVV10": 3.97, "PBEsol": 3.96, "RPBE": 3.7, "LDA": 4.17}, "step_dipole_debye_per_period": {"r²SCAN+rVV10": -0.017, "PBEsol": 0.007, "RPBE": -0.015, "LDA": 0.015}, "change_in_PBEsol's_dipole_on_the_thinner_slab": "+0.001 debye", "in_PBEsol": {"missing_neighbours_per_period_beyond_the_terraces'": 1.0, "estimate_from_the_terrace's_energy_and_square_roots_of_neighbour_counts_meV_per_period": 394, "fall_in_the_step's_energy_by_relaxation_meV_per_period": 58, "slab": {"face": "(301)", "atoms": {"Mo": 17}, "thickness_in_the_terrace's_layers": 11.3, "cell_ang": [[3.128, 0.0, 0.0], [1.564, 4.946, 0.0], [0.0, 0.0, 27.8]], "upper_face's_atoms_that_lack_neighbours": ["Mo at 3.13 4.04 21.60; 8 neighbours; moved by +0.00 +0.08 -0.21; bonds -3.3%; d centre -2.20 eV", "Mo at 3.13 0.94 20.83; 11 neighbours; moved by +0.00 -0.05 +0.00; bonds -1.0%; d centre -2.50 eV", "Mo at 1.56 2.95 19.86; 13 neighbours; moved by +0.00 -0.01 +0.03; bonds -0.5%; d centre -2.90 eV"]}}, "terrace's_surface_energy_J_per_m2": {"r²SCAN+rVV10": 3.852, "PBEsol": 3.592, "RPBE": 3.04, "LDA": 3.699}, "terrace's_work_function_eV": {"r²SCAN+rVV10": 3.92, "PBEsol": 3.97, "RPBE": 3.67, "LDA": 4.21}, "bulk_lattices_ang": {"r²SCAN+rVV10": {"a": 3.149}, "PBEsol": {"a": 3.128}, "RPBE": {"a": 3.174}, "LDA": {"a": 3.113}}, "doubts": ["Some of these results are doubtful; see the notes after them."], "notes_on_the_results": {"doubts": ["A numerical check moves PBEsol's 77 meV by 17 meV, so the values may be off by about as much."]}, "run_times": ["r²SCAN+rVV10 fit of a bulk lattice, in VASP (1 atoms): 108 s on 16 vCPUs (AMD EPYC).", "PBEsol fit of a bulk lattice, in VASP (1 atoms): 34 s on 16 vCPUs (AMD EPYC).", "RPBE fit of a bulk lattice, in VASP (1 atoms): 27 s on 16 vCPUs (Intel Xeon).", "LDA fit of a bulk lattice, in VASP (1 atoms): 26 s on 16 vCPUs (Intel Xeon).", "PBEsol relaxation of a slab, in VASP, 15 runs (5 to 17 atoms): 96 to 1,713 s each on 16 vCPUs (AMD EPYC).", "r²SCAN+rVV10 single point of a slab, in VASP, 16 runs (5 to 17 atoms): 179 to 2,930 s each on 16 vCPUs (AMD EPYC, Intel Xeon).", "PBEsol single point of a slab, in VASP, 19 runs (5 to 17 atoms): 77 to 1,753 s each on 16 vCPUs (AMD EPYC, Intel Xeon).", "RPBE single point of a slab, in VASP, 18 runs (5 to 17 atoms): 126 to 2,100 s each on 16 vCPUs (AMD EPYC, Intel Xeon).", "LDA single point of a slab, in VASP, 18 runs (5 to 17 atoms): 86 to 1,624 s each on 16 vCPUs (AMD EPYC, Intel Xeon)."]}